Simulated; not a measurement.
{"formula": "GeAs4Se7", "space_group": "P-3m1", "property": "quasiparticle band gap", "method": {"name": "G₀W₀ from r²SCAN, without phonons or spin–orbit coupling, but for the values that name the coupling", "program": "dft", "known_error": "In our tests on 44 semiconductors without heavy atoms, none an oxide, G₀W₀ from r²SCAN missed the measured band gap by 0.15 eV on average, and was more often too wide."}, "notes": ["For the gap with spin–orbit coupling, each band edge is moved as the coupling moves it in r²SCAN.", "The DFT code gives the quasiparticle levels, and our own scripts extrapolate them in plane waves and k-points and interpolate them onto a denser mesh of k-points.", "Coordinates of k are in the reciprocal axes of the conventional cell."], "values": {"band_gap_eV": 0.67, "gap_type": "indirect, but nearly direct", "valence_top_at": "near k = (0.24, 0, 0.11)", "conduction_bottom_at": "A", "least_direct_gap_eV": 0.68, "least_direct_gap_at": "A", "numerical_error_eV": 0.07, "quasiparticle_weight_at_valence_top": 0.76, "quasiparticle_weight_at_conduction_bottom": 0.76, "gap_between_the_same_states_in_r²SCAN_eV": 0.56, "gap_between_the_same_states_with_bare_exchange_eV": 4.4, "band_gap_with_spin_orbit_eV": 0.61, "least_direct_gap_with_spin_orbit_eV": 0.63}, "structure": {"cell": {"a": 3.799, "c": 21.958}, "sites": [["Ge", "1a", 0, 0, 0], ["As", "2d", "1/3", "2/3", 0.1562], ["As", "2d", "1/3", "2/3", 0.4207], ["Se", "1b", 0, 0, 0.5], ["Se", "2c", 0, 0, 0.2211], ["Se", "2d", "1/3", "2/3", 0.6451], ["Se", "2d", "1/3", "2/3", 0.9245]], "relaxed_in": "r²SCAN+rVV10", "starting_structure": "a calculated one from the Alexandria database"}, "ground_state": {"method": "r²SCAN+rVV10", "program": "dft", "energy_above_hull_meV_per_atom": 59, "band_gap_eV": 0.53, "magnetic_order": "none"}, "notes_on_the_results": {"notes": ["G₀W₀ starts from r²SCAN without rVV10, whose gap on this structure is 0.56 eV.", "Other k-points, in another valley or along a flat band, lie so near an edge in energy that whether the gap is direct is too close to tell. Taken at face value, the valence band is 0.02 eV lower at A than at a point near k = (0.24, 0, 0.11).", "In r²SCAN+rVV10 the valence-band top is at A, where G₀W₀'s band is too near its own top to tell which is higher.", "On 27 k-points, with the screening and the empty bands cut off at 100 eV, G₀W₀'s gap is an unconverged 0.67 eV. Extrapolating the mesh, from 16 and 27 points, changes that by −0.06 eV. Extrapolating the basis, by runs with harder PAW files and cutoffs of up to 260 eV on a coarser mesh, and by a remainder that is fitted to higher cutoffs in small cells, changes it by +0.05 eV. An edge lies between the mesh's points, where the correction is interpolated. The numerical error is about ±0.07 eV, mostly from the k-mesh."]}, "run_times": {"this_property": ["G₀W₀@r²SCAN quasiparticle energies with their ground state, 4 runs (12 atoms): from 24 s (4 k-points, 716 bands, 100 eV screening cutoff) to 74 s (4 k-points, 1,414 bands, 165 eV screening cutoff) on 4 vCPUs (AMD EPYC), summing to 2.8 min.", "G₀W₀@r²SCAN quasiparticle energies with their ground state, 2 runs (12 atoms): 14 s (27 k-points, 716 bands, 100 eV screening cutoff) and 81 s (4 k-points, 2,706 bands, 260 eV screening cutoff) on 16 vCPUs (AMD EPYC).", "r²SCAN+rVV10 single point with band energies, 2 runs (12 atoms, 144 k-points): 11 s (bands at 2 k-points) and 15 s (bands at 7 k-points) on 4 vCPUs (AMD EPYC).", "r²SCAN single point, 2 runs (12 atoms): 8 s (36 k-points) and 18 s (200 k-points) on 4 vCPUs (Intel Xeon).", "r²SCAN single point with band energies, 2 runs (12 atoms, 144 k-points): 16 s (bands at 60 k-points) and 30 s (bands at 15 k-points) on 4 vCPUs.", "r²SCAN+SOC single point with band energies (12 atoms, 98 k-points, with a search for the band edges over many further k-points): 17 s on 16 vCPUs (AMD EPYC).", "r²SCAN single point with band energies (12 atoms, 144 k-points, bands at 2 k-points): 12 s on 4 vCPUs (AMD EPYC).", "Together these used 48 vCPU-minutes."]}}